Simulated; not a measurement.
{"title": "Diffusion of K through MoP, by Mo vacancies", "series": ["Guests in MoP, on the Mo site", "K in conducting borides, oxides and phosphides, on a metal's site"], "method": "Plane-wave PAW DFT in our DFT code, in a neutral periodic cell of the ideal crystal, of fixed size, at 0 K, with no zero-point energy or spin–orbit coupling. The learned potential PET-OMat-S 1.0 proposed starting structures, and gives none of the values. r²SCAN relaxed them with quicker settings: a 2×2×2 k-mesh, a smearing of 0.2 eV, coarser grids, larger cores for a host's late metals, and plane waves that fade out around 390 eV. r²SCAN's energies are single points at those structures, on a 5×5×5 mesh (interpolated from a coarser one) with that cutoff at 450 eV and a search for lower electronic and magnetic states, and are extrapolated from a smearing of 0.1 eV to none. PBEsol, RPBE and optB86b-vdW gave single points on the coarse mesh, with spin only where r²SCAN has moments and with those structures stretched to each one's own lattice, and take r²SCAN's correction for the mesh.", "search": "The potential found 9 forms and tried 55 paths between them. r²SCAN then made 10 relaxations, screened the saddles that could matter by single points, and made 7 climbing-image elastic bands, from bent starts. No saddle's vibrations were calculated. The search allows one vacancy, within 5.8 Å of the guest, and at most one host atom on a wrong site, so it leaves out clusters of vacancies. This is diffusion through the perfect lattice, while in a real film grain boundaries are often much faster.", "definitions": "The migration barrier is the highest saddle of the lowest path found on which the guest can travel without end, over the defect's lowest form. The pair has to travel as a whole, so the vacancy must also get round the guest, or leave it and come back. A binding energy is positive where the two attract. The activation energies are the highest saddle over the lone guest on its site, with and without the cost of making the vacancy, and hold at low temperature while few guests are paired. But where a vacancy costs less than the binding energy, most guests on these sites are paired in equilibrium, so the one with equilibrium vacancies counts from the pair, and equals the migration barrier. Clusters aren't allowed for. A guest that prefers another sort of site has to pay that difference too. A removed host atom goes to a reservoir at either of two limits. Each is where the host meets that pure element (body-centred cubic Mo; black P) or, if that comes first, where the other element's vacancies cost nothing. Each method has its own limits, which are named as in r²SCAN. These are outer bounds, which ignore antisites, the host's other compounds and any that the guest would form. A relaxation volume is by how much the defect would swell the crystal at a fixed shape (which the bulk modulus also assumes), and directions are on the conventional cell's three axes.", "known_errors": "Against measurements, the main method's activation energies with equilibrium vacancies, taken at a pure element's chemical potential or midway between the two and not at these records' narrower limits, were 51% off on average (2.25 eV, and at worst 101% too high, for Mo in MoSi₂) for 10 cases in TiC, ZrC, NbC, NiAl, MoSi₂, TiSi₂, CoSi₂ and TiN, and 9 were too high. That misses our mark for the values. The other functionals erred alike. The cell's size and the search's limits explain a part. The rest, which wasn't tested, is probably that real samples are off stoichiometry, and diffuse by clusters of defects or along boundaries. So diffusion in a real film may be many decades faster. The barrier wasn't checked apart from the other terms. In tests, a final mesh 1.6 times as dense moved 9 barriers by 0.01 eV on average (0.4% of their size, and 0.03 eV at most), and 21 vacancies' formation energies by 0.03 eV on average (1.4% of their size, and 0.13 eV at most). Cells of twice the size moved 14 barriers by 0.09 eV on average (3.0% of their size, and 0.39 eV at most), and 12 vacancies' formation energies by 0.07 eV on average (2.3% of their size, and 0.29 eV at most). VASP in our DFT code's place moved 7 barriers by 0.01 eV on average (0.3% of their size, and 0.02 eV at most), and 4 vacancies' formation energies by 0.01 eV on average (0.3% of their size, and 0.02 eV at most). The search can miss a lower path or form. Of 53 routes that a test searched again, twice as hard and with other potentials, 4 ended with a saddle or a resting form over 0.1 eV lower, and 2 with one that much higher, by up to 23% of the barrier. Binding energies are less sure in proportion. The denser mesh moved 7 of them by 0.03 eV on average (9% of their size, and 0.06 eV at most), and the larger cells moved 10 by 0.04 eV (10%, and 0.14 eV at most).", "doubts": ["Some of these results are doubtful; see the notes after them."], "host": {"name": "MoP", "structure": "WC type", "space_group": "P-6m2 (187)", "r²SCAN lattice constants, Å": [3.236, 3.236, 3.181], "r²SCAN bulk modulus, GPa": 233, "supercell": "128 sites, at least 12.73 Å from their images", "formation energy, eV per atom": {"r²SCAN": -0.71, "PBEsol": -0.76, "RPBE": -0.63, "optB86b-vdW": -0.69}, "r²SCAN mean Bader charges, e": {"Mo": 0.81, "P": -0.81}, "r²SCAN chemical potentials, in eV from the pure elements'": {"Mo-rich": {"Mo": 0.0, "P": -1.41}, "P-rich": {"Mo": -1.41, "P": 0.0}}}, "values": {"migration barrier, eV": {"r²SCAN": 3.97, "PBEsol": 4.05, "RPBE": 3.72, "optB86b-vdW": 3.88}, "vacancy's formation energy, eV": {"against pure Mo": {"r²SCAN": 2.31, "PBEsol": 2.41, "RPBE": 2.08, "optB86b-vdW": 2.24}, "Mo-rich": {"r²SCAN": 2.31, "PBEsol": 2.41, "RPBE": 2.08, "optB86b-vdW": 2.24}, "P-rich": {"r²SCAN": 0.9, "PBEsol": 0.88, "RPBE": 0.82, "optB86b-vdW": 0.87}}, "activation energy with equilibrium vacancies, eV": {"Mo-rich": {"r²SCAN": 5.86, "PBEsol": 6.07, "RPBE": 5.36, "optB86b-vdW": 5.73}, "P-rich": {"r²SCAN": 4.44, "PBEsol": 4.54, "RPBE": 4.1, "optB86b-vdW": 4.36}}, "binding energy of the lowest pair, eV": {"r²SCAN": 0.42, "PBEsol": 0.39, "RPBE": 0.44, "optB86b-vdW": 0.39}, "activation energy at a fixed concentration of vacancies, eV": {"r²SCAN": 3.55, "PBEsol": 3.66, "RPBE": 3.28, "optB86b-vdW": 3.49}, "r²SCAN binding energy of a pair 5.6 Å apart, partly with the quicker settings, eV": 0.0, "the path's highest hop that moves the guest": {"in which": "the guest moves 2.77 Å", "its top over the lowest pair, eV": {"r²SCAN": 0.56, "PBEsol": 0.65, "RPBE": 0.58, "optB86b-vdW": 0.65}}, "directions": "That barrier is for travel within the (0 0 1) plane or any equivalent. A vacancy that goes further than 5.8 Å from the guest wasn't tried, and might open more directions at that barrier.", "migration barrier in all three dimensions (an upper bound), eV": {"r²SCAN": 5.39, "PBEsol": 5.68, "RPBE": 5.13, "optB86b-vdW": 5.44}, "agreement": "r²SCAN, PBEsol, RPBE and optB86b-vdW put the migration barrier from 3.72 to 4.05 eV, a spread of 8% of r²SCAN's value."}, "rates": {"about": "Each is log₁₀ of a rate in s⁻¹, as ν exp(−E/kT) with that functional's energy. ν is 4.2 THz, the frequency in a sine-shaped well of the limiting hop's r²SCAN height, length and mass. That leaves out the entropy and the number of equivalent hops, which can add two or more decades, and an error of 0.1 eV is 0.75 decades at 400 °C.", "one pair's passages over the highest saddle": {"100 °C": {"r²SCAN": -41.0, "PBEsol": -42.0, "RPBE": -37.7, "optB86b-vdW": -39.8}, "400 °C": {"r²SCAN": -17.1, "PBEsol": -17.7, "RPBE": -15.3, "optB86b-vdW": -16.5}, "800 °C": {"r²SCAN": -6.0, "PBEsol": -6.4, "RPBE": -4.9, "optB86b-vdW": -5.6}}}, "the lowest form, in r²SCAN": {"form": "The guest is on a site of Mo, 0.23 Å from its centre. Empty site: Mo (3.0 Å from the guest).", "guest's nearest atoms' distances, Å": {"P": [2.59, 2.59, 2.62, 2.62, 2.72, 2.72], "Mo": [3.21, 3.21, 3.22, 3.22]}, "guest's Bader charge, e": 0.58, "guest's Bader volume, Å³": 12.9, "guest's moment, μB": 0.0, "relaxation volume, Å³": 12.9, "atoms around the guest (x y z from it, Å)": "P 1.50 -1.11 -1.79; P 1.50 -1.11 1.79; P -0.23 1.97 1.72; P -0.23 1.97 -1.72; P -1.90 -0.97 1.69; P -1.90 -0.97 -1.69; Mo -0.23 -0.03 3.21; Mo -0.23 -0.03 -3.21; Mo 1.40 2.90 0.00; Mo 1.42 -2.90 0.00; Mo -1.86 2.83 0.00; Mo -1.87 -2.83 0.00"}, "the highest saddle, in r²SCAN": {"on a hop in which": "an atom of Mo moves 3.34 Å", "that atom's nearest atoms' distances, Å": {"P": [2.27, 2.37, 2.45, 2.59, 2.67], "Mo": [2.57]}, "guest's nearest atoms' distances, Å": {"P": [2.59, 2.62, 2.65, 2.66, 2.67, 2.67], "Mo": [3.17, 3.21, 3.27, 3.3, 3.32]}, "guest's Bader charge, e": 0.57, "guest's Bader volume, Å³": 12.9, "guest's moment, μB": 0.01, "relaxation volume, Å³": 18.7, "atoms around the guest (x y z from it, Å)": "P 1.49 -0.75 1.99; P 1.61 -1.01 -1.80; P -0.10 2.02 -1.72; P -1.81 -0.94 -1.71; P -1.83 -0.92 1.70; P -0.12 2.05 1.71; Mo 2.60 -1.79 0.30; Mo -0.12 0.05 -3.21; Mo -0.23 0.13 3.26; Mo 1.52 2.93 0.00; Mo -1.79 -2.79 -0.01; Mo -1.74 2.90 0.00; Mo -3.40 0.04 0.00"}, "path": {"about": "Energies here are r²SCAN's with the quicker settings, over form A, which is the lowest with the final ones. These hops can be repeated without end, and each round advances the guest by 2.8 Å along [1 -1 0] on average.", "forms": {"A": {"energy, eV": 0.0, "form": "The guest is on a site of Mo, 0.23 Å from its centre. Empty site: Mo (3.0 Å from the guest)."}, "B": {"energy, eV": 3.6, "form": "The guest is on a site of Mo, 0.29 Å from its centre. Empty or shared sites: Mo (2.9 Å from the guest), Mo (5.3 Å from the guest). An atom of Mo (4.2 Å from the guest) lies off the sites, 2.27 Å from an atom of P."}, "C": {"energy, eV": 0.51, "form": "The guest is on a site of Mo, 0.01 Å from its centre. Empty site: Mo (5.6 Å from the guest)."}}, "hops": [{"from": "A", "to": "B", "in which": "an atom of Mo moves 1.67 Å", "top, eV": 3.87}, {"from": "B", "to": "C", "in which": "an atom of Mo moves 1.62 Å", "top, eV": 3.84}, {"from": "C", "to": "B", "in which": "an atom of Mo moves 1.62 Å", "top, eV": 3.84}, {"from": "B", "to": "A", "in which": "an atom of Mo moves 1.67 Å", "top, eV": 3.87}, {"from": "A", "to": "A", "in which": "an atom of Mo moves 3.34 Å", "top, eV": 3.89}, {"from": "A", "to": "A", "in which": "the guest moves 2.77 Å", "top, eV": 0.56}]}, "notes_on_the_results": {"doubts": ["The final run for another saddle fell 0.12 eV into another electronic or magnetic state, and the atoms weren't relaxed again.", "A host atom's hop limits the path, and atoms can take wrong sites well under its top. Cycles with two host atoms on wrong sites weren't tried, so the barrier is an upper bound."]}, "run_times": ["r²SCAN relaxation of the perfect supercell, in our DFT code (128 atoms): 72 s on 16 vCPUs (AMD EPYC).", "r²SCAN single points at the full cutoff, on the fine mesh with a search for lower electronic states, and on the coarse mesh, in our DFT code (128 atoms): 1,116 s on 16 vCPUs (Intel Xeon).", "single points in PBEsol, RPBE, optB86b-vdW, in our DFT code, 2 runs (127 to 128 atoms): 131 to 164 s each on 8 vCPUs (AMD EPYC).", "relaxations of a reference crystal or molecule in each functional, in our DFT code, 8 runs (1 to 8 atoms): 5 to 62 s each on 8 vCPUs (AMD EPYC).", "a search for forms and paths with the learned potential PET-OMat-S 1.0, which only proposes structures (127 atoms): 384 s on 8 vCPUs (Intel Xeon).", "a stretch of the search for the lowest path, which is many r²SCAN relaxations and elastic bands, in our DFT code (127 atoms): 162 s on one H100.", "r²SCAN single points at the full cutoff, on the fine mesh with a search for lower electronic states, and on the coarse mesh, in our DFT code, 8 runs (127 to 128 atoms): 46 to 73 s each on one H100.", "single points in PBEsol, RPBE, optB86b-vdW, in our DFT code, 2 runs (127 to 128 atoms): 15 to 164 s each on one H100.", "a search for single sites' forms with the learned potential PET-OMat-S 1.0, which only proposes structures, 2 runs (127 to 128 atoms): 53 to 412 s each on 4 vCPUs (AMD EPYC).", "r²SCAN relaxations of one site, in our DFT code, 2 runs (127 to 128 atoms): 73 to 129 s each on 8 vCPUs (AMD EPYC, AMD EPYC 9755).", "r²SCAN single points at the full cutoff, on the fine mesh with a search for lower electronic states, and on the coarse mesh, in our DFT code (127 atoms): 407 s on 32 vCPUs (AMD EPYC)."]}